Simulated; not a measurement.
{"series": "A radical breaks one of a surface atom's bonds (the surface: Ge(100)-(2×1), with one Cl on each dimer atom; the site: 1; the bond: to *Ge (a back bond); the atom's end groups: Cl; the atom's bonds to the solid: 3; the atom that the radical attacks: the reacting one)", "what_changes": "the etchant", "about": "These values are gathered from the members' own records, and the series may have further members that aren't given here. A pair of members is compared in the methods that have both. The methods disagree on it if two put it in opposite orders, each by more than any stated margin, and it's otherwise too close to tell if one is within that margin. Signs are counted likewise. A percentage is null where the mean size is within the margin. Agreement between methods doesn't show that they're right.", "quantities": [{"quantity": "the reaction energy, in eV", "methods_and_checks": [{"for": ["Cl"], "about": "Plane-wave PAW DFT on slabs in the DFT code, with no zero-point terms. A learned potential proposed the structures, r²SCAN+rVV10 converged them, and any other method is a single point on those. For five abstractions of H from silanes and germane by H or Br atoms in the gas, whose measured activation energies are 0.03 to 0.22 eV, r²SCAN+rVV10 and HSE06-D3(BJ) gave no barrier, and CCSD(T) on r²SCAN+rVV10's paths was 67% too low, so all missed our mark. The highest step of one atom's removal didn't predict the measured activation energies of eight whole etches of Si and SiO₂, and missed our mark. Three of those, all by halogens or their atoms, had a stage for which no path to a stable product was found, and the other five were off by 0.8 eV on average (about 80%). RPBE has no dispersion term, so can put a state that dispersion binds, as it does a large adsorbed molecule, far too high. The methods' agreement is therefore also counted without it."}, {"for": ["H"], "about": "Plane-wave PAW DFT on slabs in the DFT code, with no zero-point terms. A learned potential proposed the structures, r²SCAN+rVV10 converged them, and any other method is a single point on those. For five abstractions of H from silanes and germane by H or Br atoms in the gas, whose measured activation energies are 0.03 to 0.22 eV, r²SCAN+rVV10 and HSE06-D3(BJ) gave no barrier, and CCSD(T) on r²SCAN+rVV10's paths was 67% too low, so all missed our mark. The highest step of one atom's removal didn't predict the measured activation energies of eight whole etches of Si and SiO₂, and missed our mark. Three of those, all by halogens or their atoms, had a stage for which no path to a stable product was found, and the other five were off by 0.8 eV on average (about 80%). RPBE has no dispersion term, so can put a state that dispersion binds, as it does a large adsorbed molecule, far too high. The methods' agreement is therefore also counted without it. A value “on a cluster” is a hybrid's on the slab, corrected to the named method on a cluster that is cut from it, and so isn't independent of that hybrid's."}], "members": [{"member": "Cl", "note": "Its own record lists a doubt. One of its states has partly filled levels, and so no true spin state. It's to the lowest product found.", "r²SCAN+rVV10": -1.49, "HSE06-D3(BJ)": -1.37, "rev-vdW-DF2": -1.62, "RPBE": -0.89}, {"member": "H", "note": "Its own record lists a doubt. A search for the etchant's first reaction there has a record of its own.", "r²SCAN+rVV10": -1.02, "HSE06-D3(BJ)": -0.9, "RPBE": -0.8, "ωB97M-V on a cluster": -1.01}]}]}